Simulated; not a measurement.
{"material": "amorphous SiO₂/largely crystalline HfO₂ with an oxide layer of Dy, at 3.6×10¹⁴ cations/cm²", "family": "thinner and thicker dipole layers between amorphous silica and largely crystalline hafnia", "design": {"dopant": "Dy", "codopant": null, "share": 50, "cations": 4}, "added_cations_1e14_per_cm2": {"Dy": 3.63}, "method": "Learned potentials made this structure. NEP89 quenched the two films, and PET-MAD relaxed them, and then, with every mass set to 25 u, melted the middle of the stack at 5000 K, held it at 3200 K for 4.5 ps, cooled it to 1400 K in 9 ps and then to 100 K, and relaxed it. r²SCAN in our DFT code at 500 eV (PAW, Γ point, dipole correction) then relaxed it for up to 12 steps, towards 0.12 eV/Å. Atoms tagged 0 stayed where the potentials put them, and those tagged 2 moved as one body. The undoped stacks' and crystalline oxides' values were calculated beforehand in our DFT code, with the same PAW files. A threshold shift is the vacuum step of a blank, which is the same stack with a layer of HfO₂, less this stack's. The learned potential is poor for open 4f shells, so it melted Y in place of Dy, and only the DFT relaxation tells the two apart. There Dy is trivalent, with its 4f electrons held in the core, so their levels are left out of the gap. The blank's layer has as many cations as this one. What HSE06 adds to the blank is taken from a blank with eight. No cell was tested for whether bonds still join the silica to the hafnia.", "check_against_measurements": "At this dose the method failed its check. With La, Al and Y, mean shifts from the blank were 0.165 V off, where predicting no shift gives 0.166, though the three came out in the measured order. From the stack with no layer, which wasn't the check's zero, they were 0.05 V off. The measured values were interpolated or scaled from other doses, and the other elements and quantities are unchecked at this one. Measured with Dy alone, in other stacks: about −0.25 V from a 1 nm cap, of which an unknown share reached the interface (Van Elshocht et al., Journal of Vacuum Science and Technology B 27, 209, 2009).", "limits": "There is no silicon channel, gate metal or fixed charge, and the layer was put at the interface by hand. The potentials have no explicit long-range electrostatics. PET-MAD's energies favour large dipoles more than r²SCAN's do, so it probably exaggerates differences between layers. The slab's free faces can set its gap. The melt's height is fixed by an assumed volume for each oxide, which the added thickness mostly repeats.", "note": "This is one small glass. Its step scatters from glass to glass by 0.6 to 1.2 V, depending on the layer, so only the mean of many is a prediction. A state's shares are as our DFT code divides it among the atoms, and another division would give other shares.", "caution": "Some of these results are doubtful; see the notes after them.", "zero_of_the_shifts": "The blank only adds HfO₂ to HfO₂, which should shift nothing, yet its vacuum step lies 0.21 ± 0.05 V from that of the stack with no layer, for an unknown cause. So the zero of these shifts is unsure by about that much, and those from the blank were mostly more negative than the measured ones. This layer's mean shift is negative from the blank and positive from the stack with no layer, so the calculation doesn't show which way it moves a threshold.", "threshold_shift_of_all_cells_V": {"mean": -0.096, "standard_error": 0.072, "cells": 127, "mean_from_the_stack_with_no_layer": 0.116}, "r2SCAN": {"vacuum_step_hafnia_less_silica_eV": -1.663, "slab_gap_eV": 3.767, "highest_filled_state_shares": {"Si": 0.0, "O": 0.95, "Hf": 0.05, "Dy": 0.0}, "lowest_empty_state_shares": {"Si": 0.0, "O": 0.39, "Hf": 0.61, "Dy": 0.0}, "threshold_shift_V": 0.511, "largest_force_left_eV_per_angstrom": 1.087, "dopants": {"Dy": {"effective_coordination_number": 4.62, "oxygen_bond_angstrom": 2.23, "share_of_its_oxygens_on_Si": 0.56, "share_of_its_oxygens_on_Hf": 0.69}}, "Si_O_Si_bridges": 42, "oxygens_on_one_Si": 12, "O_O_bonds": 0}, "structure_from_the_learned_potentials": {"cell_angstrom": [10.5, 10.5, 28.0], "elements": "Si O O O O Si O Si O O O O O O O O Si O O O O Si Si O Si Si Si Si O O O O O O O O O Si O O O Si Si O O O Si O Si Si Si Si O O Si O O O O O O O Si Si O O Si Si O Si O O Hf O O O Hf O O Hf O Hf Hf Hf O O O Hf Hf Hf O O O O O O O O O O O Hf O Hf Hf O O O Hf Hf O Hf O Hf O O O O O Hf Hf O O O O O Hf O O O O Hf Hf O Hf O O O O O O O Hf Hf O Dy Dy O O O O O Dy Dy", "tags": "1111100110011010000000000111011101111111110010011001101101101011000000012121111111212112121212121221222211211111112122222122211122122111222212221111111111", "positions_angstrom": [[2.735, 6.391, 10.769], [6.514, 6.796, 14.462], [8.128, 2.388, 10.679], [5.901, 5.99, 12.016], [3.967, 10.359, 10.472], [8.188, 0.898, 6.908], [1.486, 5.811, 5.259], [2.618, 9.559, 10.929], [2.584, 6.156, 12.358], [5.612, 6.841, 7.255], [10.018, 4.666, 8.518], [4.069, 5.631, 10.237], [8.392, 4.869, 12.811], [2.063, 1.444, 7.879], [8.907, 9.0, 10.451], [3.98, 1.221, 5.93], [5.26, 0.381, 6.501], [0.76, 6.857, 7.574], [5.217, 0.581, 8.101], [10.128, 4.132, 6.012], [8.543, 2.496, 7.234], [6.962, 6.324, 8.054], [1.515, 7.2, 6.168], [6.756, 0.891, 6.096], [4.861, 9.972, 9.21], [6.25, 7.278, 12.968], [9.767, 2.326, 10.829], [6.712, 2.378, 11.451], [9.312, 0.175, 5.933], [2.401, 9.839, 12.477], [10.17, 3.899, 11.095], [3.104, 4.164, 14.018], [3.102, 7.544, 6.382], [10.054, 8.762, 13.013], [6.83, 2.752, 13.074], [2.68, 7.986, 10.581], [6.282, 9.389, 9.786], [9.907, 4.115, 15.551], [1.467, 10.297, 10.065], [10.416, 1.741, 9.428], [6.55, 5.57, 9.426], [7.823, 3.765, 13.852], [1.259, 4.335, 5.972], [4.125, 8.691, 8.516], [1.548, 5.743, 9.863], [7.865, 5.227, 7.188], [2.407, 1.551, 6.248], [9.761, 6.615, 11.512], [9.867, 5.102, 12.121], [0.943, 5.465, 8.395], [9.067, 4.085, 7.267], [7.788, 9.148, 9.243], [9.58, 5.726, 15.416], [0.387, 9.993, 7.798], [9.109, 8.101, 11.818], [6.65, 10.155, 14.863], [1.448, 0.438, 5.552], [5.735, 3.565, 10.883], [0.868, 3.484, 15.764], [7.754, 7.709, 8.487], [10.235, 1.446, 12.077], [8.077, 10.421, 8.253], [5.571, 5.188, 10.656], [2.102, 5.354, 13.684], [0.643, 8.482, 5.615], [5.111, 9.277, 6.176], [0.287, 9.986, 6.175], [4.492, 8.036, 7.06], [2.027, 2.975, 5.515], [0.948, 0.635, 8.799], [1.867, 4.512, 7.475], [0.522, 5.031, 13.283], [8.244, 9.819, 21.203], [8.969, 6.293, 18.82], [4.363, 9.812, 22.689], [5.786, 2.751, 18.975], [9.548, 1.006, 18.624], [5.399, 1.95, 16.632], [6.864, 4.096, 15.114], [2.404, 6.305, 17.102], [4.258, 1.158, 13.934], [4.836, 8.116, 18.574], [0.409, 1.058, 22.3], [2.057, 9.678, 17.208], [7.129, 1.07, 20.92], [8.957, 3.912, 16.919], [7.634, 7.956, 12.42], [5.66, 1.065, 22.313], [5.504, 10.381, 13.231], [3.001, 6.303, 21.209], [3.288, 9.834, 19.022], [1.554, 9.805, 22.727], [6.235, 7.95, 17.068], [4.363, 6.307, 22.69], [3.248, 6.341, 18.977], [1.555, 6.303, 22.728], [0.415, 10.007, 18.341], [6.808, 6.319, 22.741], [1.558, 2.804, 22.726], [8.811, 8.369, 16.616], [4.413, 4.563, 20.725], [0.411, 8.056, 22.304], [4.409, 1.06, 20.728], [0.41, 4.556, 22.303], [2.03, 3.063, 17.38], [2.783, 1.136, 17.098], [4.366, 2.815, 22.682], [5.735, 6.434, 19.142], [7.053, 2.841, 17.374], [9.706, 8.184, 18.484], [9.179, 3.12, 14.476], [4.478, 1.19, 18.487], [3.535, 4.531, 16.964], [9.838, 4.414, 18.679], [9.656, 1.07, 20.716], [3.216, 2.891, 19.071], [9.66, 8.064, 20.72], [4.413, 8.055, 20.731], [9.613, 9.819, 22.674], [5.66, 4.565, 22.315], [8.246, 6.319, 21.209], [1.084, 4.972, 17.965], [7.131, 8.067, 20.923], [6.809, 2.817, 22.735], [6.806, 9.817, 22.732], [8.459, 9.719, 19.054], [4.827, 4.72, 18.714], [5.74, 10.11, 18.205], [1.882, 1.056, 20.912], [9.614, 6.314, 22.682], [8.445, 2.812, 19.108], [8.244, 2.82, 21.204], [2.999, 9.806, 21.21], [8.22, 1.034, 17.101], [7.128, 9.718, 16.694], [3.427, 8.118, 17.014], [9.658, 4.567, 20.719], [1.887, 8.054, 20.919], [7.131, 4.572, 20.924], [1.883, 4.555, 20.914], [0.422, 2.509, 18.461], [9.617, 2.815, 22.676], [5.662, 8.063, 22.318], [2.999, 2.807, 21.205], [6.165, 0.89, 11.626], [0.031, 7.734, 15.065], [4.784, 3.034, 14.711], [6.374, 4.702, 17.446], [1.1, 9.689, 15.417], [0.846, 7.677, 17.323], [1.915, 6.37, 15.011], [5.138, 8.46, 12.864], [7.383, 6.218, 16.252], [0.765, 0.168, 13.382]]}, "structure_after_r2SCAN": {"cell_angstrom": [10.5, 10.5, 28.0], "elements": "Si O O O O Si O Si O O O O O O O O Si O O O O Si Si O Si Si Si Si O O O O O O O O O Si O O O Si Si O O O Si O Si Si Si Si O O Si O O O O O O O Si Si O O Si Si O Si O O Hf O O O Hf O O Hf O Hf Hf Hf O O O Hf Hf Hf O O O O O O O O O O O Hf O Hf Hf O O O Hf Hf O Hf O Hf O O O O O Hf Hf O O O O O Hf O O O O Hf Hf O Hf O O O O O O O Hf Hf O Dy Dy O O O O O Dy Dy", "tags": "1111100110011010000000000111011101111111110010011001101101101011000000012121111111212112121212121221222211211111112122222122211122122111222212221111111111", "positions_angstrom": [[2.654, 6.326, 10.767], [6.204, 7.019, 14.383], [8.058, 2.155, 10.767], [5.902, 6.078, 11.95], [3.897, 10.307, 10.44], [8.188, 0.898, 6.908], [1.486, 5.811, 5.259], [2.572, 9.407, 10.81], [2.416, 6.232, 12.347], [5.612, 6.841, 7.255], [10.018, 4.666, 8.518], [4.01, 5.588, 10.284], [8.122, 4.95, 12.678], [2.063, 1.444, 7.879], [8.868, 9.078, 10.415], [3.98, 1.221, 5.93], [5.26, 0.381, 6.501], [0.76, 6.857, 7.574], [5.217, 0.581, 8.101], [10.128, 4.132, 6.012], [8.543, 2.496, 7.234], [6.962, 6.324, 8.054], [1.515, 7.2, 6.168], [6.756, 0.891, 6.096], [4.861, 9.972, 9.21], [6.205, 7.419, 12.849], [9.718, 2.334, 10.846], [6.598, 2.357, 11.443], [9.312, 0.175, 5.933], [2.612, 9.57, 12.405], [9.907, 3.966, 11.024], [2.744, 4.417, 14.181], [3.102, 7.544, 6.382], [10.153, 8.985, 12.811], [6.665, 2.754, 13.042], [2.569, 7.887, 10.382], [6.273, 9.418, 9.799], [9.475, 4.699, 15.405], [1.431, 10.291, 10.102], [10.402, 1.732, 9.446], [6.515, 5.581, 9.403], [7.49, 3.929, 13.781], [1.259, 4.335, 5.972], [4.125, 8.691, 8.516], [1.496, 5.633, 9.885], [7.865, 5.227, 7.188], [2.407, 1.551, 6.248], [9.645, 6.694, 11.415], [9.625, 5.186, 12.039], [0.943, 5.465, 8.395], [9.067, 4.085, 7.267], [7.765, 9.158, 9.223], [9.144, 6.282, 15.145], [0.387, 9.993, 7.798], [9.124, 8.224, 11.782], [5.668, 10.558, 14.659], [1.448, 0.438, 5.552], [5.728, 3.608, 10.842], [0.451, 4.182, 15.704], [7.754, 7.709, 8.487], [10.397, 1.622, 12.113], [8.077, 10.421, 8.253], [5.551, 5.224, 10.638], [1.766, 5.604, 13.711], [0.643, 8.482, 5.615], [5.111, 9.277, 6.176], [0.287, 9.986, 6.175], [4.492, 8.036, 7.06], [2.027, 2.975, 5.515], [0.948, 0.635, 8.799], [1.867, 4.512, 7.475], [0.255, 5.147, 13.225], [7.708, 10.416, 21.023], [8.445, 6.897, 18.569], [3.828, 10.409, 22.51], [5.253, 3.318, 18.702], [8.97, 1.604, 18.424], [4.871, 2.374, 16.409], [6.404, 4.206, 14.961], [1.902, 6.862, 16.982], [3.266, 1.345, 13.516], [4.333, 8.658, 18.414], [-0.126, 1.655, 22.12], [1.562, 10.222, 17.101], [6.593, 1.667, 20.74], [8.445, 4.599, 16.742], [7.712, 8.02, 12.545], [5.125, 1.662, 22.134], [4.649, 10.447, 12.884], [2.465, 6.9, 21.029], [2.757, 10.416, 18.868], [1.019, 10.402, 22.548], [5.756, 8.511, 16.897], [3.828, 6.904, 22.511], [2.778, 6.974, 18.842], [1.02, 6.9, 22.548], [-0.145, 10.622, 18.115], [6.273, 6.916, 22.562], [1.023, 3.401, 22.547], [8.299, 8.992, 16.394], [3.878, 5.16, 20.546], [-0.124, 8.653, 22.125], [3.874, 1.657, 20.548], [-0.125, 5.152, 22.124], [1.55, 3.636, 17.256], [2.27, 1.706, 16.942], [3.831, 3.412, 22.503], [5.279, 7.005, 18.97], [6.529, 3.414, 17.076], [9.156, 8.815, 18.266], [8.854, 3.474, 14.522], [3.955, 1.754, 18.311], [3.022, 5.133, 16.926], [9.333, 4.994, 18.517], [9.121, 1.667, 20.536], [2.7, 3.437, 18.938], [9.125, 8.661, 20.541], [3.878, 8.652, 20.551], [9.078, 10.416, 22.494], [5.124, 5.162, 22.136], [7.711, 6.916, 21.029], [0.592, 5.58, 17.913], [6.596, 8.664, 20.744], [6.274, 3.413, 22.556], [6.27, 10.413, 22.553], [7.927, 10.33, 18.9], [4.352, 5.293, 18.54], [5.194, 10.653, 18.026], [1.347, 1.652, 20.732], [9.079, 6.91, 22.502], [7.895, 3.402, 18.898], [7.709, 3.416, 21.025], [2.464, 10.403, 21.031], [7.647, 1.578, 16.877], [6.47, 10.29, 16.428], [2.935, 8.67, 16.861], [9.122, 5.164, 20.54], [1.351, 8.651, 20.739], [6.595, 5.169, 20.745], [1.347, 5.152, 20.734], [-0.126, 3.09, 18.25], [9.081, 3.412, 22.496], [5.126, 8.66, 22.138], [2.463, 3.404, 21.026], [5.761, 1.007, 11.609], [-0.398, 8.276, 14.893], [4.364, 3.066, 14.384], [5.852, 5.273, 17.213], [0.807, 10.172, 15.248], [0.346, 8.269, 17.183], [1.492, 6.78, 14.88], [5.115, 8.54, 12.494], [7.031, 6.798, 16.255], [1.249, 0.54, 13.285]]}, "notes_on_the_results": {"known_limit": "Where our DFT code holds a lanthanide's 4f shell in the core, it uses pslibrary's PAW files with an added f projector. That projector was set by agreement with VASP, so a repeat in VASP isn't wholly independent. "}, "run_times": ["melt and quench of 2 cells with the learned potential PET-MAD, 64 runs (154 atoms): 2,453 to 8,651 s each on 4 vCPUs (AMD EPYC, Intel Xeon).", "r²SCAN relaxation in our DFT code, 128 runs (154 atoms): 119 to 1,497 s each on 16 vCPUs (AMD EPYC, Intel Xeon).", "HSE06 single point in our DFT code, 4 runs (154 atoms): 420 to 805 s each on 16 vCPUs (AMD EPYC, Intel Xeon)."]}